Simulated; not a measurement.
{"material": "amorphous ZrO₂", "defect": "interstitial Mg", "method": "These results are calculated by density functional theory, in the hybrid HSE06 unless a key names another functional. The film is modelled by 6 periodic cells, with no surface, which were chosen from 12 for a low energy and a wide gap. First the learned potential PET-MAD-S 1.6 quenched them from the melt at about 70 K/ps, with springs to keep hot anions from pairing. r²SCAN then aged each by keeping whichever of over 100 local disturbances lowered it, and r²SCAN+rVV10 relaxed it to zero stress. Plain r²SCAN then relaxed its atoms once more. Each site is a random hollow of a cell. The film only relaxes about the defect, and isn't melted or annealed with it, so an impurity that was there during growth may be bonded otherwise. The search can move the defect by a bond or more, and to another place at each charge. Our plane-wave PAW DFT code relaxed each charge at fixed volume and spin, first in r²SCAN (500 eV) from distorted starts and from the neighbouring charges' structures, and then in HSE06 (450 eV) from the best of those, at Γ. Spin–orbit coupling and zero-point motion are left out. Charged cells have Kumagai and Oba's correction, and vertical levels that of Gake et al., both in our own code, with the film's dielectric constants from perturbation theory in r²SCAN, at Γ in one to three of its cells.", "known_error": "In our tests, mostly on vacancies, H and main-group guests in oxides and nitrides, a site's thermodynamic level in HSE06 moved by 0.05 eV in VASP at the same structures (root mean square), by 0.2 in a cell four times as large, and by 0.2 with 60% more starts, which moved a mean of six sites by 0.1. Most hardly moved, and a few by 1 eV or more. Those starts moved HSE06's vertical levels by 0.4 eV, and formation energies in both HSE06 and r²SCAN by 0.2, apart from two sites in Si₃N₄. Where we compared them, HSE06's gaps of such cells lay from about 1.5 eV under measured ones (SiO₂ and AlN) to about 1 over (Nb₂O₅), so whether a level near an edge is in a real film's gap isn't settled.", "check_against_measurements": "In HSE06, eleven vertical levels in amorphous oxides were 0.9 eV from measured absorption, photoemission and detrapping energies (root mean square), which misses our bar of 0.6, though an absorption also has the attraction that these leave out. The error in a change was 1.2 eV, against 2.1 for predicting none. HSE06's thermodynamic levels in two silicate glasses failed against redox potentials in melts: under 80% of pairs were in order, and changes were worse than predicting none. A melt compensates each charge and these cells don't, and the errors follow the defect's charge, by about 1 eV for each unit.", "definitions": "A level is the Fermi level at which two relaxed charges are equal in energy, whatever barrier lies between them. A vertical level keeps the atoms of its first charge, and has no attraction between electron and hole. Each method's edges are its own highest filled and lowest empty levels of the same cell with nothing added. They can be tail states, and they and the film's own traps can lie on the miscoordinated atoms that a fast quench leaves. U is the level at which a charge gains an electron less that at which it loses one. It is given only at sites where every carrier is on or beside the defect, and the spin on the Mg changes in both steps with no bond between anions made or broken, so its mean needn't be the difference of the mean levels. A carrier counts as spread if under about half of it lies in a sphere of 15 atoms' volume. So small a cell can't hold a shallow, hydrogen-like state. A state with no unpaired electron is spin-restricted. Each method has its own state of each charge, which is the lowest that it found, except that one with a spread carrier has to be 0.7 eV lower to count, and one with a carrier trapped elsewhere 0.5 eV. Charges that weren't tried can be lower, as the film itself can trap further carriers. A bond is any contact within 0.45 Å of the covalent radii's sum that no third atom bridges at over 80°. Formation energies have the Fermi level at the method's own valence edge, and exchange atoms with hcp Mg. They leave out what the glass itself gained, where undoing the defect shows a gain. If the Mg held all the change, its formal valence would be the charge. An atom's spin or share is that in its Voronoi cell.", "charges_tried": ["+2", "+1", "0"], "site": "4 of 6", "place_angstrom": [5.6, 3.03, 6.21], "the_host_cells_atoms_by_number_of_bonds_in_r2scan": {"O": {"2": 1, "3": 39, "4": 31, "5": 1}, "Zr": {"5": 1, "6": 10, "7": 18, "8": 6, "9": 1}}, "structure_before_relaxing_made_from_the_r2scan_host": {"lattice_angstrom": [[11.041, -0.107, 0.122], [-0.105, 10.782, 0.028], [0.122, 0.026, 10.953]], "positions_angstrom": {"O1": [5.51, 8.08, 8.32], "O2": [8.86, 9.59, 6.84], "O3": [7.61, 2.28, 3.08], "O4": [1.16, 2.98, 8.62], "O5": [11.15, 0.5, 3.02], "O6": [10.38, 8.75, 3.16], "O7": [1.52, 3.02, 2.98], "O8": [6.47, 6.99, 5.69], "O9": [3.62, 4.67, 4.07], "O10": [1.68, 5.75, 6.64], "O11": [10.13, 2.62, 3.97], "O12": [0.01, 10.02, 5.31], "O13": [8.97, 2.96, 6.81], "O14": [3.44, 6.19, 1.74], "O15": [5.95, 10.81, 1.0], "O16": [10.96, 1.45, 0.61], "O17": [1.36, 7.7, 2.43], "O18": [6.65, 10.37, 7.87], "O19": [3.98, 9.47, 10.57], "O20": [6.3, 4.5, 7.44], "O21": [0.98, 7.93, 10.6], "O22": [0.72, 5.46, 1.34], "O23": [4.55, 5.43, 10.55], "O24": [4.47, 9.23, 6.11], "O25": [5.47, 8.26, 1.84], "O26": [9.02, 11.32, 9.09], "O27": [6.74, 1.75, 6.03], "O28": [7.2, 5.17, 1.77], "O29": [3.93, 6.95, 5.13], "O30": [5.68, 6.32, 3.46], "O31": [2.52, 0.99, 10.52], "O32": [7.64, -1.32, 10.39], "O33": [5.76, 2.84, 0.75], "O34": [9.82, 8.29, 8.94], "O35": [1.56, 7.88, 5.03], "O36": [2.75, 9.08, 8.3], "O37": [1.91, 10.08, 1.52], "O38": [4.08, 3.5, 6.29], "O39": [7.22, 4.72, 9.86], "O40": [0.88, 5.55, 4.19], "O41": [8.94, 8.22, 0.98], "O42": [7.56, 8.13, 3.37], "O43": [6.88, 9.59, 5.28], "O44": [6.84, 4.45, 4.73], "O45": [9.06, 0.79, 5.12], "O46": [0.67, 7.89, 7.31], "O47": [8.34, 10.53, 2.71], "O48": [5.5, -0.41, 3.36], "O49": [9.83, 6.15, 10.54], "O50": [5.21, 0.97, 9.47], "O51": [3.99, 3.34, 8.91], "O52": [4.86, 1.91, 4.15], "O53": [9.47, 3.35, 9.7], "O54": [9.57, 6.08, 2.7], "O55": [1.84, 5.56, 9.3], "O56": [7.26, 2.23, 8.6], "O57": [9.19, 7.46, 5.36], "O58": [6.47, 7.07, 10.67], "O59": [8.13, 1.59, 0.54], "O60": [2.18, 0.72, 4.27], "O61": [10.13, 5.5, 7.65], "O62": [3.83, 1.21, 1.72], "O63": [4.37, 0.84, 7.04], "O64": [9.39, 4.86, 4.84], "O65": [3.43, 8.74, 3.34], "O66": [2.5, 3.34, 0.59], "O67": [1.54, 2.87, 5.88], "O68": [10.7, 0.94, 7.19], "O69": [9.55, 3.51, 1.63], "O70": [7.68, 6.7, 8.24], "O71": [0.52, 10.59, 9.18], "O72": [4.08, 5.98, 7.49], "Zr73": [10.72, 9.62, 7.65], "Zr74": [2.8, 7.58, 6.77], "Zr75": [7.3, 9.25, 1.59], "Zr76": [3.0, 2.78, 4.47], "Zr77": [8.45, 4.33, 8.25], "Zr78": [0.15, 6.69, 9.0], "Zr79": [5.44, 2.51, 7.7], "Zr80": [7.26, 0.61, 10.04], "Zr81": [8.38, 7.53, 10.12], "Zr82": [1.66, 1.44, 1.62], "Zr83": [7.89, 3.7, 0.48], "Zr84": [10.78, 4.38, 3.03], "Zr85": [10.85, 1.71, 9.5], "Zr86": [5.32, 11.05, 5.41], "Zr87": [4.04, 9.83, 1.67], "Zr88": [5.87, 1.57, 2.38], "Zr89": [5.1, 5.24, 5.52], "Zr90": [5.41, 8.26, 4.19], "Zr91": [10.85, 6.29, 5.84], "Zr92": [1.23, 9.45, 3.61], "Zr93": [1.96, 9.71, 10.28], "Zr94": [7.88, 6.15, 3.91], "Zr95": [2.4, 4.1, 7.58], "Zr96": [9.0, 9.47, 4.52], "Zr97": [2.4, 5.25, 0.23], "Zr98": [5.48, 6.19, 1.32], "Zr99": [2.59, 6.54, 3.58], "Zr100": [8.26, 3.01, 4.91], "Zr101": [0.26, 1.38, 5.06], "Zr102": [9.49, 1.45, 2.2], "Zr103": [7.15, 8.35, 7.05], "Zr104": [4.1, 2.28, 10.67], "Zr105": [10.69, 7.28, 1.55], "Zr106": [8.44, 0.9, 7.16], "Zr107": [4.62, 9.93, 8.41], "Zr108": [5.67, 6.0, 8.92], "Mg109": [5.6, 3.03, 6.21]}}, "gap_in_hse06_ev": 4.98, "gap_in_r2scan_ev": 3.82, "levels": [{"charges": "+2/+1", "above_valence_edge_in_hse06_ev": 4.06, "below_conduction_edge_in_hse06_ev": 0.92, "above_valence_edge_in_r2scan_ev": 3.31}, {"charges": "+1/0", "above_valence_edge_in_hse06_ev": 4.54, "below_conduction_edge_in_hse06_ev": 0.43, "above_valence_edge_in_r2scan_ev": 3.7}], "vertical_levels": [{"from_charge": "+1", "to_charge": "+2", "above_valence_edge_in_hse06_ev": 2.84, "below_conduction_edge_in_hse06_ev": 2.14}, {"from_charge": "0", "to_charge": "+1", "above_valence_edge_in_hse06_ev": 3.68, "below_conduction_edge_in_hse06_ev": 1.3}], "u_by_charge_in_hse06_ev": {"+1": 0.48}, "states_in_hse06": [{"charge": "+2", "unpaired_electrons": 0, "lowest_of_the_charges_tried_at_fermi_levels": "below 4.06 eV", "formation_energy_in_r2scan_ev": -5.81, "correction_included_in_hse06_ev": 0.59, "bonds_of_the_added_Mg": "O at 1.96, O at 1.99, O at 2.07, O at 2.24, O at 2.28, O at 2.40 Å", "unpaired_electrons_tried_in_either_method": [0], "starts": {"HSE06": 1, "r²SCAN": 8}, "largest_force_ev_per_angstrom": 0.015, "relaxed_positions_of_atoms_that_moved_over_0.15_angstrom": {"O3": [7.48, 2.4, 3.11], "O9": [3.9, 4.61, 4.0], "O15": [5.91, 10.61, 0.88], "O23": [4.52, 5.57, 10.51], "O28": [6.69, 4.78, 1.68], "O33": [5.74, 2.6, 0.62], "O47": [8.18, 10.61, 2.69], "O52": [4.97, 2.08, 3.95], "Zr83": [7.8, 3.6, 0.42], "Zr88": [6.01, 1.32, 2.22], "Zr89": [5.1, 5.33, 5.76], "Zr94": [8.0, 6.29, 4.18], "Zr107": [4.54, 9.96, 8.28], "Mg109": [5.75, 4.06, 3.27]}}, {"charge": "+1", "unpaired_electrons": 1, "carriers": "on or beside the defect", "lowest_of_the_charges_tried_at_fermi_levels": "above 4.06 eV and below 4.54 eV", "formation_energy_in_r2scan_ev": -2.5, "correction_included_in_hse06_ev": 0.22, "bonds_of_the_added_Mg": "O at 1.98, O at 1.98, O at 2.06, O at 2.13, Zr at 2.88 Å", "atoms_with_most_spin": [{"atom": "Zr88", "spin": 0.42, "from_the_added_atom_angstrom": 2.9, "bonds": "O at 2.02, O at 2.10, O at 2.16, O at 2.17, O at 2.20, O at 2.24, Mg at 2.88 Å"}, {"atom": "Mg109", "spin": 0.22}], "other_minima": [{"uncorrected_energy_over_this_in_hse06_ev": 0.2, "unpaired_electrons": 1, "carriers": "some trapped elsewhere in the film"}], "unpaired_electrons_tried_in_either_method": [1], "starts": {"HSE06": 2, "r²SCAN": 17}, "largest_force_ev_per_angstrom": 0.012, "relaxed_positions_of_atoms_that_moved_over_0.15_angstrom": {"O9": [3.88, 4.6, 4.04], "O23": [4.5, 5.59, 10.47], "O28": [6.69, 4.79, 1.56], "O30": [5.81, 6.31, 3.38], "O33": [5.95, 2.44, 0.35], "O59": [8.24, 1.48, 0.55], "Zr83": [7.82, 3.57, 0.36], "Zr89": [5.08, 5.3, 5.75], "Zr94": [8.0, 6.29, 4.17], "Zr98": [5.43, 6.31, 1.21], "Mg109": [5.7, 4.2, 3.17]}}, {"charge": "0", "unpaired_electrons": 0, "carriers": "on or beside the defect", "lowest_of_the_charges_tried_at_fermi_levels": "above 4.54 eV", "formation_energy_in_r2scan_ev": 1.2, "bonds_of_the_added_Mg": "O at 2.04, O at 2.06, O at 2.10, O at 2.10, Zr at 2.83 Å", "other_minima": [{"uncorrected_energy_over_this_in_hse06_ev": -0.17, "unpaired_electrons": 2, "carriers": "some trapped elsewhere in the film"}, {"uncorrected_energy_over_this_in_hse06_ev": -0.14, "unpaired_electrons": 0, "carriers": "some trapped elsewhere in the film"}], "unpaired_electrons_tried_in_either_method": [0, 2], "starts": {"HSE06": 3, "r²SCAN": 33}, "largest_force_ev_per_angstrom": 0.038, "relaxed_positions_of_atoms_that_moved_over_0.15_angstrom": {"O9": [3.8, 4.65, 4.12], "O28": [6.85, 4.87, 1.59], "O33": [6.08, 2.43, 0.31], "O59": [8.34, 1.47, 0.53], "Zr83": [7.87, 3.59, 0.37], "Zr89": [5.08, 5.29, 5.75], "Zr94": [7.98, 6.26, 4.13], "Zr98": [5.44, 6.29, 1.2], "Mg109": [5.58, 4.23, 3.09]}}]}